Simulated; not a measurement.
{"subject": "Diffusion of one Sb adatom on fcc Co(111)", "series": ["Adatoms on fcc Co(111), in which the adatom changes", "Sb adatoms on metals' close-packed faces, in which the substrate's metal changes"], "substrate": "The cell has Co₆₄ and one adatom, in 10.06 × 10.06 Å at 60°, and is 21.9 Å high. It was cut from the fcc crystal (a = 3.557 Å in RPBE), with close-packed rows along x, and its lowest 32 atoms are held. In RPBE the slab's moments of over 0.3 μB are all parallel. The clean slab was relaxed in each semilocal method, also from one random shake, which found nothing lower by over 0.02 eV. No other reconstruction was tried, whatever the real face does.", "method": {"RPBE": "Plane-wave PAW in the DFT code, with a cutoff of 420 eV (the middle of a smooth one), 3 × 3 k-points centred on Γ, Gaussian smearing of 0.15 eV extrapolated to zero, and a dipole correction. Spin is collinear, with a free moment. Each site and saddle is converged to 0.03 eV/Å on DFT's own forces, and each saddle's DFT curvature along its path is negative or nearly zero, unless a doubt says otherwise. Forces had an SCF tolerance of 1e-6 eV an atom, which is looser than the default. Each energy had the default, and the program's search for lower electronic states. In a magnetic slab that search keeps the order of the slab's moments.", "r²SCAN+rVV10": "Converged in the same way at its own lattice constant (-1.5%), with a cutoff of 510 eV. Its points began at RPBE's, and it had no search of its own for other sites or paths.", "search": "The learned potential PET-OMat-S v1.0.0, corrected to this case's 11 RPBE points, proposed the structures. From 6 unlike places it found 2 sites and traced 2 paths between sites, and 4 exchanges with one surface atom, of which DFT followed the lowest if it came within about 0.6 eV of the hops. Every energy here is DFT's, but which sites a saddle joins, and the stability of each point in other directions, rest on that corrected potential. An exchange that DFT didn't follow can still end far below the adatom's lowest site.", "left_out": "The energies have no zero-point or thermal part, and no spin–orbit coupling. The cell is neutral, and the surface has no defects but those named."}, "known_errors": ["Against 87 measured barriers on flat faces, mostly of metals, r²SCAN+rVV10's median error is 26% (0.08 eV), more often too high than too low, which misses our mark of 20%. Between cases that share an adatom or a substrate and differ by over 0.1 eV, it has the right order in 169 of 186 pairs, with a mean error of 47% of the mean difference. The measurements have errors too, and those of different laboratories sometimes differ severalfold. On the 67 that all three have, the median errors are 25% in r²SCAN+rVV10, 26% in PBEsol and 19% in RPBE.", "Against 26 measured adsorption energies of metal atoms, nearly all on metals, r²SCAN+rVV10's median error is 26% (0.53 eV; always guessing the measured median gives 15%), and it binds too strongly in 21. That misses our mark of 10%.", "A harder search from other starts, begun on another potential, was made for 24 random cases of this sort. It changed none of 31 barriers by over 0.03 eV, and 2 more had a value in only one of the searches. Rearranged structures are only met by chance, and it met one over 0.1 eV below the usual search's lowest in 1 of those cases. In one its lowest site was 1.6 eV (20%) higher.", "In 15 random cases on flat metals, two more layers with a finer k-mesh and more vacuum changed barriers by a mean of 0.01 eV (2% of their mean size) and at most 0.03 eV, and adsorption energies by a mean of 0.04 eV (1% or less of their mean size) and at most 0.14 eV. In 1 case the larger cell gave no barrier. In one more the two cells' lowest sites were unlike structures, 2.8 eV apart.", "In 11 random cases on flat metals, a wider cell changed barriers by a mean of 0.01 eV (3% of their mean size) and at most 0.07 eV, and adsorption energies by a mean of 0.04 eV (1% of their mean size) and at most 0.11 eV. In one more the two cells' lowest sites were unlike structures, 1.1 eV apart."], "meanings": "An adsorption energy is from the clean slab and the free atom, and is negative where the atom binds. A barrier for hopping is the highest saddle on the lowest route that was found from the adatom's lowest site to a copy of it, less that site's energy. A structure counts as rearranged, and not as a site, if an atom of the slab has left its place, or if the adatom lies over 2 Å below where it would touch the slab from above (by covalent radii).", "energies_eV": {"barrier for hopping, in the easiest direction": {"RPBE": 0.06, "r²SCAN+rVV10": 0.117}, "adsorption energy": {"RPBE": -3.284, "r²SCAN+rVV10": -4.149}}, "rates_per_second": {"about": "At 25, 100, 250 and 400 °C, for crossing one copy of that saddle from the site that its barrier counts from, by transition-state theory with no tunnelling or recrossing. Every method takes RPBE's prefactors, which treat the adatom alone, on a held slab, as a quantum harmonic oscillator. The prefactors haven't been checked against measurements, and an error of 0.1 eV in a barrier changes a rate 49-fold at 25 °C and 5.6-fold at 400 °C.", "hopping, in the easiest direction": {"prefactor": "1.2e12, 1.2e12, 1.2e12, 1.2e12 (from vibrations of 1.7, 1.7 and 4.8 THz at the site, and 2.4 and 4.8 THz across the saddle)", "RPBE": "1.2e11, 1.9e11, 3.2e11, 4.4e11", "r²SCAN+rVV10": "1.3e10, 3.2e10, 9.1e10, 1.6e11"}}, "routes_in_RPBE": {"barrier for hopping, in the easiest direction": "Routes of this height span the whole plane. On the corrected potential one of them has 2 moves, of 1.4 and 1.5 Å, and advances by (-1.2, 2.2) Å."}, "sites_and_saddles_in_RPBE": {"lowest site": {"place": "an fcc hollow (above no atom of the second layer)", "nearest_neighbours_A": "1 Co at 2.54, 2 Co at 2.55", "height_over_the_clean_slab's_outermost_atom_A": 2.09, "most_displaced_atom_of_the_slab": "Co, by 0.04 Å", "adatom's_Bader_charge_e": 0.09, "adatom's_Hirshfeld_moment_muB_along_the_top_layer's": -0.11, "change_in_the_work_function_eV": -0.15, "atoms_around_the_adatom_A": "Sb 0.00 0.00 0.00; Co 1.28 -0.74 -2.07; Co -1.29 -0.74 -2.07; Co 0.00 1.49 -2.07; Co -0.01 -2.90 -2.07; Co 2.51 1.46 -2.07; Co -2.52 1.46 -2.07"}, "saddle of the hop": {"energy_over_the_lowest_site_eV": 0.06, "place": "0.2 Å from a bridge", "nearest_neighbours_A": "2 Co at 2.49, 1 Co at 2.80", "height_over_the_clean_slab's_outermost_atom_A": 2.07, "most_displaced_atom_of_the_slab": "Co, by 0.09 Å", "adatom's_Bader_charge_e": 0.08, "adatom's_Hirshfeld_moment_muB_along_the_top_layer's": -0.11, "change_in_the_work_function_eV": -0.16, "adatom's_rough_share_of_the_motion_along_the_path": 0.97, "atoms_around_the_adatom_A": "Sb 0.00 0.00 0.00; Co -0.85 1.06 -2.09; Co 0.50 -1.27 -2.09; Co 1.70 0.98 -2.00; Co -2.02 -1.16 -2.00; Co 2.98 -1.19 -2.06; Co 0.46 3.18 -2.06; Co -0.80 -3.38 -2.07; Co -3.32 0.99 -2.07; Co 0.46 0.26 -4.03"}, "other site 1": {"energy_over_the_lowest_site_eV": 0.044, "place": "an hcp hollow (above an atom of the second layer)", "nearest_neighbours_A": "3 Co at 2.55", "height_over_the_clean_slab's_outermost_atom_A": 2.06, "most_displaced_atom_of_the_slab": "Co, by 0.06 Å", "adatom's_Bader_charge_e": 0.09, "adatom's_Hirshfeld_moment_muB_along_the_top_layer's": -0.14, "change_in_the_work_function_eV": -0.15, "atoms_around_the_adatom_A": "Sb 0.00 0.00 0.00; Co 0.00 -1.51 -2.05; Co -1.31 0.76 -2.05; Co 1.31 0.76 -2.05; Co -2.51 -1.45 -2.04; Co 2.51 -1.45 -2.04; Co 0.00 2.90 -2.04; Co 0.00 0.00 -4.02"}}, "clean_surface": {"work_function_eV": {"RPBE": 4.82, "r²SCAN+rVV10": 5.2}, "top_layer's_d_band_centre_from_the_Fermi_level_eV": {"RPBE": {"Co": -1.34}}, "largest_Hirshfeld_moment_of_an_atom_muB": {"RPBE": 1.76, "r²SCAN+rVV10": 1.86}}, "free_atom": {"moment_muB": {"RPBE": 3.0, "r²SCAN+rVV10": 3.0}}, "run_times": ["r²SCAN+rVV10 relaxation of a bulk metal in the DFT code (1 atoms): 13 s on 8 vCPUs (AMD EPYC).", "r²SCAN+rVV10 relaxation of a clean slab (64 atoms): 470 s on 16 vCPUs (AMD EPYC).", "RPBE relaxation of a bulk metal in the DFT code (1 atoms): 6 s on 8 vCPUs (AMD EPYC).", "RPBE relaxation of a clean slab, 2 runs (64 atoms): 52 to 285 s each on 16 vCPUs (Intel Xeon).", "search for sites and paths on the learned potential PET-OMat-S v1.0.0 (65 atoms): 88 s on 8 vCPUs (Intel Xeon).", "RPBE single points that steer the search in the DFT code, 3 runs (65 atoms): 10 to 18 s each on one H100.", "search for sites and paths on the learned potential PET-OMat-S v1.0.0, corrected to the DFT points so far, 2 runs (65 atoms): 167 to 230 s each on 8 vCPUs (AMD EPYC).", "RPBE points that settle a minimum, and its search for lower states, in the DFT code, 2 runs (65 atoms): 24 to 30 s each on one H100.", "RPBE points that settle a saddle, and its search for lower states, in the DFT code (65 atoms): 39 s on one H100.", "RPBE single point of a clean slab, with the search for lower states, in the DFT code (64 atoms): 154 s on 16 vCPUs (AMD EPYC).", "RPBE states of a free atom in the DFT code (1 atoms): 14 s on 8 vCPUs (AMD EPYC).", "RPBE single points for the adatom's vibrations in the DFT code, 2 runs (65 atoms): 25 to 26 s each on one H100.", "r²SCAN+rVV10 single point of a clean slab, with the search for lower states, in the DFT code (64 atoms): 532 s on 16 vCPUs (Intel Xeon).", "r²SCAN+rVV10 states of a free atom in the DFT code (1 atoms): 122 s on 8 vCPUs (AMD EPYC).", "r²SCAN+rVV10 points that settle a minimum, and its search for lower states, in the DFT code, 2 runs (65 atoms): 39 to 55 s each on one H100.", "r²SCAN+rVV10 points that settle a saddle, and its search for lower states, in the DFT code (65 atoms): 78 s on one H100."]}